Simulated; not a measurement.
{"material": "amorphous Y₀.₉Ti₀.₁O₁.₅₅ on 4H-SiC", "family": "amorphous insulators on GaN and silicon carbide", "design": {"channel": "4H-SiC", "host": "Y", "guest": "Ti", "share": 0.1, "nitrogen": 0}, "what": "one cell of amorphous Y₀.₉Ti₀.₁O₁.₅₅", "formula": "Ti4Y36O62", "method": "Quenched from the melt with the learned potential PET-MAD, which also gave the vibrations, and relaxed with its cell in r²SCAN (our DFT code). The gap with vibrations is from one snapshot, so its difference from the gap at rest is noisy. A gap is at Γ. It passes over one filled level for every 20 anions, and up to as many empty ones that are spread over fewer than ten atoms. The optical permittivity is from r²SCAN in VASP.", "check_against_measurements": {"summary": "Barriers for holes were compared with 18 photoemission values from three groups, mostly of simple oxides on GaN. A change of insulator within one group's values was 0.63 eV off, against 1.03 eV for predicting no change, but among the metal oxides alone it was hardly better than predicting no change. Barriers for electrons failed the same check (1.6 eV off, no better than no change), and oxynitrides, the interface's own dipole and the other properties are unchecked.", "properties": {"barrier for holes": {"bar": "missed, with an error in a change of 0.63 eV, where 0.5 was allowed and predicting no change gives 1.03", "least_change_taken_as_resolved": "0.65 eV"}}, "failed": {"barrier for electrons": "an error in a change of 1.63 eV, against a bar of 0.50 and 1.60 for predicting no change"}}, "known_limit": "Against 12 measured cases on GaN and SiC, ten of this method's conduction edges were within about 0.8 eV, as often high as low. MgO's was about 3 eV too low, and that of an oxide of Al and Ti 1.5 eV too high. So a change in the barrier for electrons between insulators was no better than predicting none.", "caveats": ["By our own rule, a cell is partly crystallised if its cations' strongest Bragg peak is over half a perfect crystal's. Glassy ones have 0.15 to 0.4 of it, and some lie between.", "The hybrid's gaps of these glasses can miss those of real films by about 2 eV either way. Silica's is 9.9 eV against a measured 8.9 (Afanas'ev and Stesmans, 2000), and MgO's barriers on GaN are 2.3 eV for holes and 0.1 for electrons, against a measured 1.2 and 2.8 (Supardan and colleagues, 2019)."], "quench_ps": 13.8, "partly_crystallised": true, "density_g_cm3": 4.951, "optical_permittivity_zz": 3.902, "gap_ev": {"r2scan": 4.126, "hse06": 5.349, "dielectric_dependent_pbe0": 5.782, "dielectric_dependent_pbe0_with_vibrations": 5.172}, "cations": {"Ti": {"anions_around": 4.75, "median_bond_angstrom": 1.872}, "Y": {"anions_around": 6.389, "median_bond_angstrom": 2.292}}, "largest_force_left_ev_angstrom": 0.108, "structure_from_learned_potential": {"lattice_angstrom": [[11.435, 0.0, 0.0], [0.0, 11.435, 0.0], [0.0, 0.0, 11.435]], "sites_fractional": [["Ti", 0.1056, 0.8031, 0.9743], ["Y", 0.2328, 0.5263, 0.6453], ["O", 0.8667, 0.1841, 0.6], ["Y", 0.5586, 0.3782, 0.6229], ["Y", 0.2546, 0.0299, 0.4624], ["O", 0.367, 0.3304, 0.6376], ["O", 0.1941, 0.4184, 0.2834], ["Y", 0.1536, 0.2549, 0.1905], ["O", 0.5858, 0.5565, 0.5575], ["O", 0.3979, 0.0335, 0.3176], ["Ti", 0.5555, 0.3887, 0.3016], ["O", 0.3077, 0.5201, 0.4656], ["O", 0.7112, 0.0106, 0.4865], ["Y", 0.2432, 0.0425, 0.9781], ["Y", 0.9279, 0.6506, 0.1778], ["Y", 0.0368, 0.2051, 0.512], ["Y", 0.3647, 0.8428, 0.6904], ["Y", 0.4438, 0.6532, 0.4585], ["O", 0.7652, 0.7115, 0.5318], ["O", 0.8289, 0.9447, 0.213], ["Y", 0.3359, 0.8714, 0.2156], ["O", 0.8893, 0.5169, 0.0464], ["O", 0.9495, 0.7677, 0.0063], ["O", 0.7616, 0.6838, 0.8031], ["O", 0.5501, 0.822, 0.3108], ["Y", 0.7458, 0.5365, 0.4277], ["O", 0.1209, 0.3716, 0.5448], ["O", 0.1326, 0.0836, 0.6076], ["Ti", 0.5191, 0.4283, 0.0303], ["O", 0.8171, 0.0558, 0.8599], ["Y", 0.8379, 0.3564, 0.1485], ["Y", 0.3429, 0.6506, 0.9275], ["O", 0.4919, 0.3339, 0.1693], ["Y", 0.8493, 0.3667, 0.678], ["Y", 0.4672, 0.1338, 0.1632], ["O", 0.3058, 0.7215, 0.3353], ["O", 0.0924, 0.3419, 0.0236], ["O", 0.8238, 0.1608, 0.087], ["O", 0.9043, 0.479, 0.2865], ["Y", 0.092, 0.9309, 0.7145], ["Y", 0.3922, 0.1534, 0.7244], ["O", 0.9355, 0.1742, 0.3441], ["O", 0.2363, 0.1826, 0.844], ["O", 0.893, 0.4995, 0.5382], ["Y", 0.6119, 0.7163, 0.6883], ["O", 0.5069, 0.8153, 0.557], ["O", 0.8701, 0.2975, 0.8702], ["O", 0.3625, 0.4861, 0.0473], ["O", 0.0655, 0.9702, 0.9011], ["O", 0.3005, 0.2036, 0.0872], ["Y", 0.0042, 0.0045, 0.259], ["O", 0.1751, 0.9322, 0.3207], ["Y", 0.9659, 0.1479, 0.946], ["Y", 0.5307, 0.9665, 0.4373], ["O", 0.6844, 0.375, 0.0334], ["O", 0.7078, 0.3474, 0.2913], ["Y", 0.8187, 0.8559, 0.8825], ["O", 0.3703, 0.6508, 0.6585], ["O", 0.7149, 0.3457, 0.5235], ["Y", 0.1326, 0.7716, 0.423], ["O", 0.1829, 0.8761, 0.0855], ["O", 0.1855, 0.1886, 0.3783], ["O", 0.223, 0.4965, 0.8387], ["O", 0.6434, 0.0908, 0.2569], ["O", 0.5484, 0.5491, 0.3038], ["O", 0.0876, 0.6354, 0.5591], ["O", 0.5845, 0.5752, 0.0024], ["Y", 0.9124, 0.6645, 0.6512], ["Y", 0.2803, 0.3366, 0.9366], ["Y", 0.7794, 0.8399, 0.3862], ["Y", 0.5927, 0.7119, 0.1618], ["O", 0.2139, 0.8656, 0.5737], ["O", 0.0713, 0.1028, 0.1072], ["O", 0.7635, 0.6837, 0.2674], ["O", 0.4035, 0.9793, 0.0701], ["O", 0.6564, 0.8995, 0.768], ["O", 0.4819, 0.3287, 0.9122], ["O", 0.399, 0.7174, 0.1069], ["O", 0.6021, 0.0977, 0.0194], ["O", 0.0847, 0.6423, 0.2843], ["Y", 0.2568, 0.5861, 0.2022], ["Y", 0.6823, 0.2321, 0.8998], ["Ti", 0.7246, 0.0358, 0.1293], ["Y", 0.7565, 0.5221, 0.9044], ["O", 0.678, 0.8716, 0.0458], ["O", 0.1989, 0.7854, 0.8371], ["O", 0.9249, 0.8523, 0.7127], ["O", 0.6839, 0.4104, 0.7679], ["O", 0.4077, 0.0365, 0.5758], ["O", 0.9618, 0.8567, 0.3919], ["Y", 0.5296, 0.9276, 0.9258], ["Y", 0.7389, 0.0477, 0.6799], ["O", 0.4749, 0.7596, 0.8398], ["O", 0.153, 0.6434, 0.0305], ["Y", 0.0491, 0.5026, 0.9312], ["Y", 0.7574, 0.1917, 0.4132], ["Y", 0.0487, 0.4972, 0.4134], ["Y", 0.2973, 0.3373, 0.4489], ["O", 0.3729, 0.9891, 0.8253], ["O", 0.5959, 0.1733, 0.7277], ["O", 0.4895, 0.3101, 0.4197], ["O", 0.9336, 0.5204, 0.7827]]}, "structure_after_r2scan": {"lattice_angstrom": [[11.448, -0.277, 0.131], [-0.277, 11.907, -0.047], [0.131, -0.047, 10.795]], "sites_fractional": [["Ti", 0.1181, 0.7634, 0.964], ["Y", 0.1703, 0.5932, 0.7002], ["O", 0.8598, 0.1925, 0.5775], ["Y", 0.5638, 0.3893, 0.6605], ["Y", 0.2487, 0.0363, 0.4524], ["O", 0.3638, 0.2865, 0.6794], ["O", 0.2079, 0.4195, 0.2943], ["Y", 0.2102, 0.2605, 0.1824], ["O", 0.571, 0.5635, 0.5896], ["O", 0.4014, 0.0215, 0.3167], ["Ti", 0.5077, 0.4065, 0.3128], ["O", 0.2496, 0.5198, 0.5261], ["O", 0.7175, 0.992, 0.4809], ["Y", 0.2529, 0.025, 0.9777], ["Y", 0.9281, 0.6459, 0.1958], ["Y", 0.0042, 0.1882, 0.4427], ["Y", 0.3556, 0.8502, 0.6985], ["Y", 0.4097, 0.633, 0.4987], ["O", 0.7606, 0.73, 0.5285], ["O", 0.8366, 0.982, 0.1927], ["Y", 0.3487, 0.8595, 0.2156], ["O", 0.89, 0.5089, 0.0551], ["O", 0.9658, 0.7624, 0.031], ["O", 0.7701, 0.6938, 0.8098], ["O", 0.5694, 0.8337, 0.2911], ["Y", 0.7394, 0.5437, 0.4444], ["O", 0.0556, 0.3464, 0.5332], ["O", 0.0664, 0.0578, 0.5505], ["Ti", 0.5137, 0.4021, 0.0146], ["O", 0.8449, 0.0801, 0.8555], ["Y", 0.8151, 0.372, 0.1833], ["Y", 0.3882, 0.6278, 0.9181], ["O", 0.469, 0.3226, 0.1747], ["Y", 0.8797, 0.3687, 0.6578], ["Y", 0.4821, 0.1257, 0.1609], ["O", 0.3067, 0.7217, 0.3552], ["O", 0.1224, 0.3154, 0.0177], ["O", 0.8444, 0.2119, 0.0736], ["O", 0.8992, 0.49, 0.3123], ["Y", 0.0886, 0.9655, 0.7214], ["Y", 0.4523, 0.1342, 0.7234], ["O", 0.8448, 0.2111, 0.3115], ["O", 0.1765, 0.1315, 0.8325], ["O", 0.8871, 0.5266, 0.5573], ["Y", 0.6241, 0.7426, 0.6907], ["O", 0.4907, 0.8039, 0.5589], ["O", 0.922, 0.316, 0.8535], ["O", 0.3588, 0.4562, 0.0194], ["O", 0.0326, 0.9612, 0.9417], ["O", 0.3291, 0.184, 0.0451], ["Y", 0.0307, 0.9359, 0.1648], ["O", 0.1783, 0.93, 0.302], ["Y", 0.0037, 0.1603, 0.9519], ["Y", 0.5327, 0.9551, 0.4382], ["O", 0.677, 0.374, 0.0371], ["O", 0.6633, 0.4097, 0.3051], ["Y", 0.8386, 0.8707, 0.9083], ["O", 0.3465, 0.6578, 0.7058], ["O", 0.7111, 0.3694, 0.5382], ["Y", 0.1283, 0.7802, 0.4096], ["O", 0.1975, 0.8536, 0.0722], ["O", 0.2008, 0.2015, 0.3855], ["O", 0.1914, 0.4395, 0.7977], ["O", 0.6306, 0.1209, 0.2908], ["O", 0.4663, 0.5527, 0.3013], ["O", 0.0699, 0.6647, 0.5508], ["O", 0.5671, 0.5557, 0.9757], ["Y", 0.9064, 0.6902, 0.6574], ["Y", 0.2798, 0.3053, 0.8775], ["Y", 0.7717, 0.8387, 0.3595], ["Y", 0.5904, 0.6983, 0.1567], ["O", 0.2078, 0.8838, 0.5742], ["O", 0.0984, 0.1073, 0.1305], ["O", 0.7457, 0.6661, 0.268], ["O", 0.4186, 0.9709, 0.0725], ["O", 0.6775, 0.9126, 0.7763], ["O", 0.4968, 0.313, 0.879], ["O", 0.4021, 0.7055, 0.1028], ["O", 0.6427, 0.098, 0.0423], ["O", 0.1024, 0.6313, 0.2724], ["Y", 0.2758, 0.5764, 0.2076], ["Y", 0.7314, 0.2337, 0.8978], ["Ti", 0.7617, 0.1091, 0.179], ["Y", 0.7584, 0.5357, 0.9118], ["O", 0.6827, 0.8171, 0.0313], ["O", 0.1709, 0.8028, 0.8077], ["O", 0.9184, 0.8807, 0.7099], ["O", 0.7179, 0.4061, 0.7819], ["O", 0.4085, 0.0295, 0.5733], ["O", 0.9548, 0.8107, 0.3123], ["Y", 0.5564, 0.9213, 0.9412], ["Y", 0.7932, 0.0282, 0.6692], ["O", 0.487, 0.774, 0.8421], ["O", 0.1804, 0.6257, 0.9842], ["Y", 0.0415, 0.4562, 0.9314], ["Y", 0.7075, 0.203, 0.4601], ["Y", 0.0559, 0.5058, 0.4264], ["Y", 0.2619, 0.3408, 0.5163], ["O", 0.3918, 0.9914, 0.8317], ["O", 0.6366, 0.1713, 0.6938], ["O", 0.4598, 0.3468, 0.4586], ["O", 0.9809, 0.5699, 0.7912]]}, "run_times": ["r²SCAN and HSE06 on the channel's crystal in our DFT code (8 atoms): 8 s on 16 vCPUs (Intel Xeon).", "melt, quench and vibrations of the glass with PET-MAD, 6 runs (102 atoms): 833 to 969 s each on 4 vCPUs (Intel Xeon).", "r²SCAN relaxation of the glass in our DFT code, 6 runs (102 atoms): 126 to 508 s each on 16 vCPUs (AMD EPYC, Intel Xeon).", "levels of the glass in our DFT code, once with HSE06 and twice with dielectric-dependent PBE0, 6 runs (102 atoms): 222 to 388 s each on 16 vCPUs (AMD EPYC, Intel Xeon).", "melt and quench of the insulator on the channel with PET-MAD, 10 runs (272 atoms): 815 to 1,704 s each on 16 vCPUs (AMD EPYC, Intel Xeon).", "r²SCAN relaxation of the stack in our DFT code, 10 runs (368 atoms): 173 to 421 s each on 16 vCPUs (AMD EPYC, Intel Xeon)."]}